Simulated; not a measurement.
{"fragment": "CCHCHC", "formula": "C4H2", "face": "tetragonal MoSi₂(110)", "about": "Part of a network of reactions for the thermal atomic layer deposition of MoSi2 on itself. The slab was cut from the crystal at rev-vdW-DF2's lattice (a = 3.215, c = 7.867 Å), and is 6.8 Å thick, with its lowest 50% of atoms held and Mo and Si outermost. In rev-vdW-DF2 its surface energy is 8% above that of the lowest face that was tried, (112), at chemical potentials midway between those of the film's equilibria with its two neighbouring solids. In rev-vdW-DF2's tests of this slab with Cl, CO and an adatom, a finer k-mesh than the energies' moved an energy of adsorption by up to 0.005 eV (0.2%), a wider cell (where the site was the same) by 0.007 eV (0.3%), and more held layers by 0.04 eV (2.1%), where the percentages are of those energies' mean size. The film is taken to be this form of the crystal, though it may grow in another, or be amorphous.", "method": "Plane-wave PAW DFT. rev-vdW-DF2 made the structures and vibrations, from starts that learned potentials proposed, and r²SCAN+rVV10, optB88-vdW and RPBE are single points on those structures. optB88-vdW is close kin to rev-vdW-DF2, so their agreement shows little, and RPBE has no dispersion, so it binds large fragments too weakly. A star marks what is adsorbed. Each fragment is alone in its cell on a clean face, where a film that grows is crowded and rough. Energies are electronic, with no zero-point energy unless they say so. The slab is Mo28Si56, with its lowest 42 atoms held, in a cell of 1.25 nm² by 22.5 Å, with a dipole correction. Its k-mesh is 2×2 shifted for structures and 3×3 for energies, which are extrapolated from a Gaussian smearing of 0.2 eV. Each energy had a search for lower electronic states. rev-vdW-DF2's also tested for a magnet, and the other methods have spin only where it found one. Free molecules and solids were relaxed in rev-vdW-DF2 too, in cells and meshes of their own, and each method has one cutoff for them and the slab. Atoms count as bonded within 1.22 times the sum of their covalent radii plus 0.1 Å, and hollows of different stacking aren't told apart. Wavenumbers are with the slab held still, so by the reduced mass the stretch of a bond to one of its atoms is too low, by up to about half where that atom is much the lighter.", "search": "The learned potential PET-MAD relaxed 112 starts, which were made by docking it at random sites. It then tried 64 changes to the lowest. Another learned potential relaxed 144 more starts. DFT relaxed 5 of the proposed structures.", "known_errors": ["Against 9 binding energies of H, O and small molecules on Ru, Rh and Ir, derived from measurements, the mean absolute error was 0.33 eV (29% of the mean size) in rev-vdW-DF2, 0.49 (43%) in r²SCAN+rVV10, 0.33 (29%) in optB88-vdW and 0.29 (25%) in RPBE. In rev-vdW-DF2, all of them were too strong. RPBE's error is mostly that of NH₃ and two alkanes, which it binds too weakly or not at all. In rev-vdW-DF2, 7 differences between them of over 0.2 eV (0.61 on average) were 25% off, and 100% had the right sign. So rev-vdW-DF2 missed our pass mark (0.2 eV and 25%, with differences under 50% off and 85% right in sign). Trends between faces are barely tested. No measured case had a halogen, a precursor or a large ligand, or was on Mo or a compound.", "A random 75 early fragments were searched again, about three times as hard and from another seed. In rev-vdW-DF2 that found a state over 0.1 eV lower (3% of a mean formation energy) in 6 of them, by at most 0.8 eV. The larger ones among them had had about 50 to 65 starts on PET-MAD, where later ones have 112."], "first_starts_that_became_something_else_on_PET-MAD": {"cyclo[CCH(C)CH]*": 3, "cyclo[C(C)CHCH]*": 1}, "formation_energy_eV": {"reaction": "4 CH4(g) → CCHCHC* + 7 H2(g)", "rev-vdW-DF2": 4.08, "r²SCAN+rVV10": 4.5, "optB88-vdW": 4.13, "RPBE": 5.61, "range": "1.53 eV, 33% of their mean size (0.42 eV without RPBE)", "signs": "agree"}, "in_rev-vdW-DF2": {"bonded": "C to 2 Mo and 2 Si (×2); C to 1 Mo (×2)", "bonds_to_the_slab_Å": {"C1–Si(s)": [1.79, 1.89], "C1–Mo(s)": [2.37, 2.49], "C2–Mo(s)": [2.39], "C4–Mo(s)": [2.39], "C6–Si(s)": [1.79, 1.89], "C6–Mo(s)": [2.37, 2.5]}, "own_bonds_Å": {"C1–C2": 1.45, "C2–H3": 1.09, "C2–C4": 1.41, "C4–H5": 1.09, "C4–C6": 1.45}, "bader_charge_e": -3.33, "bader_charges_e": {"C1": -1.64, "C2": -0.09, "H3": 0.06, "C4": -0.09, "H5": 0.06, "C6": -1.64}, "work_function_eV": {"clean": 4.45, "with_it": 4.31}, "d_band_centre_of_the_bonded_atoms_when_clean_eV": -0.11, "largest_move_of_a_slab_atom_Å": 0.41, "wavenumbers_cm-1": "226 264 391 402 454 496 576 791 802 857 882 1071 1120 1165 1321 1359 3069 3083", "poses_and_their_eV_above_it_on_the_structures_mesh": [["C to 2 Mo and 2 Si (×2); C to 1 Mo (×2)", 0.0], ["C to 2 Mo and 2 Si; C to 1 Mo (×2); C to 1 Mo and 2 Si", 0.18], ["C to 1 Mo and 2 Si (×2); C to 1 Mo (×2)", 0.19], ["C to 1 Mo and 2 Si (×2); C to 1 Mo (×2)", 0.24], ["C to 1 Mo and 2 Si; C to 1 Mo; C to 2 Mo and 2 Si", 0.6]], "structure_Å": "C1 0.00 0.00 0.93; C2 -0.83 -0.45 2.03; H3 -1.25 0.23 2.77; C4 -1.09 -1.84 2.04; H5 -1.74 -2.32 2.78; C6 -0.49 -2.57 0.94; Si(s) -0.34 1.46 -0.06; Si(s) 0.65 -1.46 -0.07; Mo(s) 2.20 0.61 -0.08; Mo(s) -1.95 -0.96 -0.02; Si(s) -1.31 -3.81 -0.06; Mo(s) 1.33 -3.95 -0.08"}, "run_times": ["a search for a fragment's poses with the learned potential PET-MAD (90 atoms): 386 s on 16 vCPUs (AMD EPYC).", "relaxations with a learned potential, and not DFT (90 atoms): 24 s on one shared H100.", "rev-vdW-DF2 relaxation of a slab, 6 runs (84 to 90 atoms): 23 to 227 s each on 16 vCPUs (AMD EPYC, Intel Xeon).", "rev-vdW-DF2 single point on a slab, with a search for lower electronic states, 3 runs (84 to 90 atoms): 35 to 736 s each on 16 vCPUs (AMD EPYC, Intel Xeon).", "r²SCAN+rVV10 single point on a slab, with a search for lower electronic states, 2 runs (84 to 90 atoms): 169 to 251 s each on 16 vCPUs (AMD EPYC, Intel Xeon).", "optB88-vdW single point on a slab, with a search for lower electronic states, 2 runs (84 to 90 atoms): 63 to 155 s each on 16 vCPUs (Intel Xeon).", "RPBE single point on a slab, with a search for lower electronic states, 2 runs (84 to 90 atoms): 50 to 101 s each on 16 vCPUs (Intel Xeon).", "rev-vdW-DF2 force constants of an adsorbate by finite differences in the DFT code (90 atoms): 1,086 s on 16 vCPUs (Intel Xeon)."]}